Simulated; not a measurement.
{"formula": "Rb3Mn2Br7", "space_group": "I4/mmm", "property": "electronic permittivity and Born charges", "method": {"name": "HSE06 perturbation theory, with the ions held, on the structure from r²SCAN+U+rVV10 (U = 1.7 eV on Mn), in its magnetic order and averaged over that order's domains", "program": "dft", "known_error": "In our tests of HSE06 on 15 magnetic insulators, beside four in which it gave no value or didn't finish, the electronic permittivity was typically 6% from the measured one, and no crystal's mean error was much over 10%, except in two compounds of Eu, whose values were 20 and 51% too high."}, "notes": ["The indices and the reflectance, at normal incidence, hold well below the gap and above the vibrations, and the polarisability is by Clausius and Mossotti's relation. A single permittivity is a mean over directions, and the single index and the reflectance follow from the mean electronic permittivity. The principal indices are listed lowest first, and the birefringence is their spread.", "Tensors have x along a and y in the plane of a and b, and a Born tensor is that of the atom at its site's listed position, with a row for each direction of the field. An element's sites are numbered in the structure's order.", "The structure's stability wasn't tested in HSE06.", "The remaining notes are on the crystal's structure and ground state.", "In our tests on five chlorides and bromides, the gap in r²SCAN with a U was up to 1.5 eV too narrow.", "r²SCAN+U+rVV10 can choose the wrong magnetic order, or give one to a crystal that really has none."], "caution": "Some of these results are doubtful; see the notes after them.", "values": {"electronic_permittivity": 3.14, "refractive_index": 1.77, "principal_refractive_indices": [1.751, 1.781, 1.781], "birefringence": 0.03, "reflectance_below_the_gap": 0.077, "electronic_polarisability_Å3_per_formula_unit": 38.5, "electronic_permittivity_tensor": [[3.17, 0, 0], [0, 3.17, 0], [0, 0, 3.07]], "born_charges_e": [{"site": "Rb1", "mean": 1.26, "tensor": [[1.32, 0, 0], [0, 1.32, 0], [0, 0, 1.15]]}, {"site": "Rb2", "mean": 1.27, "tensor": [[1.22, 0, 0], [0, 1.22, 0], [0, 0, 1.35]]}, {"site": "Mn", "mean": 2.62, "tensor": [[2.72, 0, 0], [0, 2.72, 0], [0, 0, 2.41]]}, {"site": "Br1", "mean": -1.29, "tensor": [[-0.88, 0, 0], [0, -0.88, 0], [0, 0, -2.11]]}, {"site": "Br2", "mean": -1.25, "tensor": [[-0.97, 0, 0], [0, -0.97, 0], [0, 0, -1.81]]}, {"site": "Br3", "mean": -1.31, "tensor": [[-2.31, 0, 0], [0, -0.89, 0], [0, 0, -0.73]]}]}, "structure": {"cell": {"a": 5.323, "c": 27.362}, "sites": [["Rb", "2a", 0, 0, 0], ["Rb", "4e", 0, 0, 0.1803], ["Mn", "4e", 0, 0, 0.4001], ["Br", "2b", 0, 0, 0.5], ["Br", "4e", 0, 0, 0.3039], ["Br", "8g", 0, 0.5, 0.0949]], "relaxed_in": "r²SCAN+U+rVV10 (U = 1.7 eV on Mn)", "starting_structure": "a calculated one from the Materials Project"}, "ground_state": {"method": "r²SCAN+U+rVV10", "program": "dft", "energy_above_hull_meV_per_atom": 11, "magnetic_order": "antiferromagnetic"}, "notes_on_the_results": {"notes": ["Those differ slightly, which adds to the error of any difference between the runs, and can by itself fail a check.", "The field's k-mesh was a little too coarse. So HSE06's response is corrected by half of the change that PBEsol+U shows from that mesh to a converged one, since HSE06's electronic permittivity changed by about that share in our tests. Uncorrected, the mean electronic permittivity is 3.12."]}, "run_times": {"this_property": ["HSE06 single point (24 atoms, 6 k-points, spin-polarised): 27 s on 16 vCPUs (AMD EPYC).", "HSE06 DFPT permittivity and Born charges with their ground state (24 atoms, 6 k-points, spin-polarised): 27 min on 32 vCPUs (AMD EPYC).", "PBEsol+U single point (24 atoms, 15 k-points, spin-polarised): 14 s on 4 vCPUs (AMD EPYC).", "PBEsol+U single point (24 atoms, 75 k-points, spin-polarised): 12 s on 16 vCPUs (AMD EPYC).", "PBEsol+U single point with band energies, 3 runs (24 atoms, 75 k-points, spin-polarised): from 22 s (bands at 11 k-points) to 30 s (bands at 29 k-points) on 16 vCPUs (AMD EPYC), summing to 74 s.", "PBEsol+U DFPT permittivity and Born charges with their ground state (24 atoms, 6 k-points, spin-polarised): 81 s on 16 vCPUs (AMD EPYC).", "PBEsol+U DFPT permittivity and Born charges with their ground state (24 atoms, 15 k-points, further k-points of its own for the field's response, spin-polarised): 68 s on 16 vCPUs (AMD EPYC).", "Together these used 16 vCPU-hours."]}}